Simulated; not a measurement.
{"formula": "Y4Ga3Si", "space_group": "Pmm2", "property": "magnetic ground state among collinear orders", "method": {"name": "r²SCAN", "program": "dft", "known_error": "On metals with no moment on V to Ni or in an f shell in our tests, it told rightly whether a magnet has a net moment or is an antiferromagnet in 4 of 7, gave moments to 7 of 18 that have no magnetic order, and made weak magnets' moments several times too large. Its competing phases and elements may have used any of our builds. Put on one zero, their energies agreed within 0.13 meV per atom in nine of ten, but about one magnetic run in fifty ended in another state."}, "notes": ["The moments are spins alone, and a site's is that within a sphere whose radius is about 0.4 of its atom's shortest bond.", "A label such as Y1 counts that element's sites, in the structure's order.", "The polarisation is averaged over about 0.1 eV."], "caution": "Some of these results are doubtful; see the notes after them.", "structure": {"cell": {"a": 4.006, "b": 4.317, "c": 10.792}, "sites": [["Y", "1a", 0, 0, 0], ["Y", "1b", 0, 0.5, 0.5004], ["Y", "1c", 0.5, 0, 0.2781], ["Y", "1d", 0.5, 0.5, 0.782], ["Ga", "1a", 0, 0, 0.7156], ["Ga", "1b", 0, 0.5, 0.2125], ["Ga", "1c", 0.5, 0, 0.5656], ["Si", "1d", 0.5, 0.5, 0.0667]], "relaxed_in": "r²SCAN", "starting_structure": "a calculated one from the Alexandria database"}, "values": {"magnetic_order": "ferromagnetic", "kind_of_order_is_decided_in_this_method": false, "net_moment_μB_per_formula_unit": 1.24, "magnetisation_T": 0.077, "site_moments_μB": {"Y1": 0.11, "Y2": 0.11, "Y3": 0.12, "Y4": 0.11}, "spin_polarisation_at_fermi_level_percent": 7, "list_of_orders": [{"order": "parallel spins", "energy_meV_per_magnetic_atom": 0}, {"order": "no moments", "energy_meV_per_magnetic_atom": 13.4}]}, "ground_state": {"method": "r²SCAN", "program": "dft", "energy_above_hull_meV_per_atom": 2}, "notes_on_the_results": {"notes": ["By their coarse meshes of k-points, the list's energies can be several meV off.", "The magnetic order is undecided, since the lowest states are too close to rank with confidence. One of them has a net moment of 0.5 μB per formula unit, and the values are for another. DFT often gives a metal weak moments that the real one lacks, so this one's may not be real.", "This is the lowest state found from seven collinear starts. The list's distances and energies, per Y, are from rougher runs with fewer k-points, on the structure relaxed from parallel spins. With the two compared states relaxed and with the full k-points, the best other state lies 10.7 meV per Y higher."]}}